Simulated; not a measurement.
{"material": "amorphous Zn₀.₈Zr₀.₂O₁.₂ on GaN", "family": "amorphous insulators on GaN and silicon carbide", "design": {"channel": "GaN", "host": "Zn", "guest": "Zr", "share": 0.2, "nitrogen": 0}, "what": "one periodic stack of amorphous Zn₀.₈Zr₀.₂O₁.₂ and GaN(0001), with two interfaces", "formula": "Ga120Zn48Zr12H18N120O81", "method": "Quenched from the melt with the learned potential PET-MAD, and partly relaxed in r²SCAN with the channel's inner planes held. The barriers use this stack's line-up, HSE06 edges for the channel, and dielectric-dependent PBE0 edges for the vibrating glass. The channel is two mirrored halves, whose backs are capped with hydrogen and face each other across a gap.", "check_against_measurements": {"summary": "Barriers for holes were compared with 18 photoemission values from three groups, mostly of simple oxides on GaN. A change of insulator within one group's values was 0.63 eV off, against 1.03 eV for predicting no change, but among the metal oxides alone it was hardly better than predicting no change. Barriers for electrons failed the same check (1.6 eV off, no better than no change), and oxynitrides, the interface's own dipole and the other properties are unchecked.", "properties": {"barrier for holes": {"bar": "missed, with an error in a change of 0.63 eV, where 0.5 was allowed and predicting no change gives 1.03", "least_change_taken_as_resolved": "0.65 eV"}}, "failed": {"barrier for electrons": "an error in a change of 1.63 eV, against a bar of 0.50 and 1.60 for predicting no change"}}, "known_limit": "Against 12 measured cases on GaN and SiC, ten of this method's conduction edges were within about 0.8 eV, as often high as low. MgO's was about 3 eV too low, and that of an oxide of Al and Ti 1.5 eV too high. So a change in the barrier for electrons between insulators was no better than predicting none.", "caveats": ["By our own rule, a cell is partly crystallised if its cations' strongest Bragg peak is over half a perfect crystal's. Glassy ones have 0.15 to 0.4 of it, and some lie between.", "The hybrid's gaps of these glasses can miss those of real films by about 2 eV either way. Silica's is 9.9 eV against a measured 8.9 (Afanas'ev and Stesmans, 2000), and MgO's barriers on GaN are 2.3 eV for holes and 0.1 for electrons, against a measured 1.2 and 2.8 (Supardan and colleagues, 2019)."], "against_photoemission": "This very pair wasn't compared. In the check's ZnO on GaN, the barrier for holes is 0.71 eV below one group's measured value. This design may miss by another amount.", "quench_ps": 14.4, "partly_crystallised": false, "strongest_bragg_peak_of_the_cations": 0.226, "barriers_ev": {"electrons": 0.13, "holes": 0.552}, "r2scan_gap_at_one_k_point_ev": 2.252, "largest_force_left_ev_angstrom": 0.341, "structure_from_learned_potential": {"lattice_angstrom": [[9.567, 5.524, 0.0], [-9.567, 5.524, 0.0], [0.0, 0.0, 47.317]], "sites_fractional": [["Ga", 0.001, 0.4985, 0.5934], ["Ga", 0.1718, 0.8324, 0.5931], ["Ga", 0.0074, 0.9993, 0.5922], ["Ga", 0.1727, 0.334, 0.5935], ["Ga", 0.3363, 0.6648, 0.5946], ["Ga", 0.3368, 0.1674, 0.5924], ["Ga", 0.5054, 0.5029, 0.5941], ["Ga", 0.6676, 0.8337, 0.5943], ["Ga", 0.5041, 0.0024, 0.593], ["Ga", 0.6705, 0.3391, 0.5928], ["Ga", 0.8373, 0.6692, 0.5926], ["Ga", 0.8378, 0.1682, 0.5853], ["N", 0.1694, 0.6645, 0.5801], ["N", 0.3376, 0.0012, 0.5791], ["N", 0.1698, 0.1677, 0.5791], ["N", 0.338, 0.5013, 0.5797], ["N", 0.502, 0.8337, 0.5802], ["N", 0.5024, 0.335, 0.5794], ["N", 0.6689, 0.6694, 0.5795], ["N", 0.8372, 0.9995, 0.5798], ["N", 0.671, 0.1703, 0.5792], ["N", 0.8375, 0.5024, 0.5792], ["N", 0.0057, 0.8325, 0.5787], ["N", 0.0061, 0.3334, 0.5787], ["Ga", 0.1675, 0.6667, 0.5387], ["Ga", 0.3334, 0.0, 0.5381], ["Ga", 0.1673, 0.1672, 0.5381], ["Ga", 0.3346, 0.5008, 0.5386], ["Ga", 0.4999, 0.8327, 0.5387], ["Ga", 0.4999, 0.334, 0.5383], ["Ga", 0.6664, 0.6665, 0.5384], ["Ga", 0.8335, 0.9976, 0.5375], ["Ga", 0.6652, 0.1671, 0.5373], ["Ga", 0.8341, 0.5006, 0.5382], ["Ga", 0.0009, 0.8326, 0.538], ["Ga", 0.003, 0.3354, 0.5372], ["N", 0.0, 0.5, 0.5246], ["N", 0.1667, 0.8333, 0.5246], ["N", 0.0, 0.0, 0.5246], ["N", 0.1667, 0.3333, 0.5246], ["N", 0.3333, 0.6667, 0.5246], ["N", 0.3333, 0.1667, 0.5246], ["N", 0.5, 0.5, 0.5246], ["N", 0.6667, 0.8333, 0.5246], ["N", 0.5, 0.0, 0.5246], ["N", 0.6667, 0.3333, 0.5246], ["N", 0.8333, 0.6667, 0.5246], ["N", 0.8333, 0.1667, 0.5246], ["Ga", 0.0, 0.5, 0.4832], ["Ga", 0.1667, 0.8333, 0.4832], ["Ga", 0.0, 0.0, 0.4832], ["Ga", 0.1667, 0.3333, 0.4832], ["Ga", 0.3333, 0.6667, 0.4832], ["Ga", 0.3333, 0.1667, 0.4832], ["Ga", 0.5, 0.5, 0.4832], ["Ga", 0.6667, 0.8333, 0.4832], ["Ga", 0.5, 0.0, 0.4832], ["Ga", 0.6667, 0.3333, 0.4832], ["Ga", 0.8333, 0.6667, 0.4832], ["Ga", 0.8333, 0.1667, 0.4832], ["N", 0.1667, 0.6667, 0.4697], ["N", 0.3333, 1.0, 0.4697], ["N", 0.1667, 0.1667, 0.4697], ["N", 0.3333, 0.5, 0.4697], ["N", 0.5, 0.8333, 0.4697], ["N", 0.5, 0.3333, 0.4697], ["N", 0.6667, 0.6667, 0.4697], ["N", 0.8333, 1.0, 0.4697], ["N", 0.6667, 0.1667, 0.4697], ["N", 0.8333, 0.5, 0.4697], ["N", 0.0, 0.8333, 0.4697], ["N", 1.0, 0.3333, 0.4697], ["Ga", 0.1667, 0.6667, 0.4283], ["Ga", 0.3333, 1.0, 0.4283], ["Ga", 0.1667, 0.1667, 0.4283], ["Ga", 0.3333, 0.5, 0.4283], ["Ga", 0.5, 0.8333, 0.4283], ["Ga", 0.5, 0.3333, 0.4283], ["Ga", 0.6667, 0.6667, 0.4283], ["Ga", 0.8333, 1.0, 0.4283], ["Ga", 0.6667, 0.1667, 0.4283], ["Ga", 0.8333, 0.5, 0.4283], ["Ga", 0.0, 0.8333, 0.4283], ["Ga", 1.0, 0.3333, 0.4283], ["N", 0.0, 0.5, 0.4148], ["N", 0.1667, 0.8333, 0.4148], ["N", 0.0, 0.0, 0.4148], ["N", 0.1667, 0.3333, 0.4148], ["N", 0.3333, 0.6667, 0.4148], ["N", 0.3333, 0.1667, 0.4148], ["N", 0.5, 0.5, 0.4148], ["N", 0.6667, 0.8333, 0.4148], ["N", 0.5, 0.0, 0.4148], ["N", 0.6667, 0.3333, 0.4148], ["N", 0.8333, 0.6667, 0.4148], ["N", 0.8333, 0.1667, 0.4148], ["Ga", 0.0, 0.5, 0.3734], ["Ga", 0.1667, 0.8333, 0.3734], ["Ga", 0.0, 0.0, 0.3734], ["Ga", 0.1667, 0.3333, 0.3734], ["Ga", 0.3333, 0.6667, 0.3734], ["Ga", 0.3333, 0.1667, 0.3734], ["Ga", 0.5, 0.5, 0.3734], ["Ga", 0.6667, 0.8333, 0.3734], ["Ga", 0.5, 0.0, 0.3734], ["Ga", 0.6667, 0.3333, 0.3734], ["Ga", 0.8333, 0.6667, 0.3734], ["Ga", 0.8333, 0.1667, 0.3734], ["N", 0.1667, 0.6667, 0.3599], ["N", 0.3333, 1.0, 0.3599], ["N", 0.1667, 0.1667, 0.3599], ["N", 0.3333, 0.5, 0.3599], ["N", 0.5, 0.8333, 0.3599], ["N", 0.5, 0.3333, 0.3599], ["N", 0.6667, 0.6667, 0.3599], ["N", 0.8333, 1.0, 0.3599], ["N", 0.6667, 0.1667, 0.3599], ["N", 0.8333, 0.5, 0.3599], ["N", 0.0, 0.8333, 0.3599], ["N", 1.0, 0.3333, 0.3599], ["H", 0.3333, 1.0, 0.3383], ["H", 0.1667, 0.1667, 0.3383], ["H", 0.3333, 0.5, 0.3383], ["H", 0.5, 0.8333, 0.3383], ["H", 0.6667, 0.6667, 0.3383], ["H", 0.6667, 0.1667, 0.3383], ["H", 0.8333, 0.5, 0.3383], ["H", 0.0, 0.8333, 0.3383], ["H", 1.0, 0.3333, 0.3383], ["Ga", 0.0041, 0.5011, 0.0003], ["Ga", 0.171, 0.8344, 0.0007], ["Ga", 0.003, 0.9994, 0.0012], ["Ga", 0.1699, 0.3384, 0.0004], ["Ga", 0.3373, 0.6704, 0.0013], ["Ga", 0.3334, 0.1693, 0.9995], ["Ga", 0.5056, 0.5009, 0.9992], ["Ga", 0.6667, 0.8341, 0.0006], ["Ga", 0.5024, 0.0065, 0.9992], ["Ga", 0.6704, 0.3358, 0.9991], ["Ga", 0.8379, 0.6728, 0.9999], ["Ga", 0.8345, 0.1666, 0.0001], ["N", 0.1689, 0.6674, 0.0141], ["N", 0.3353, 0.0039, 0.0134], ["N", 0.1681, 0.1696, 0.0135], ["N", 0.3392, 0.5026, 0.0134], ["N", 0.503, 0.84, 0.0136], ["N", 0.5026, 0.3334, 0.0129], ["N", 0.6691, 0.6683, 0.0135], ["N", 0.8353, 0.0003, 0.0134], ["N", 0.67, 0.1701, 0.0132], ["N", 0.8359, 0.5032, 0.0127], ["N", 0.0045, 0.8348, 0.0142], ["N", 0.0007, 0.3333, 0.0138], ["Ga", 0.1668, 0.6667, 0.0551], ["Ga", 0.3339, 0.0007, 0.0547], ["Ga", 0.1672, 0.1672, 0.0548], ["Ga", 0.3344, 0.5002, 0.0547], ["Ga", 0.5006, 0.8347, 0.0548], ["Ga", 0.5005, 0.3333, 0.0544], ["Ga", 0.6669, 0.6666, 0.0547], ["Ga", 0.8336, 0.0001, 0.0548], ["Ga", 0.667, 0.1671, 0.0546], ["Ga", 0.8335, 0.5003, 0.0544], ["Ga", 0.0005, 0.8332, 0.0552], ["Ga", 0.0, 0.3332, 0.0549], ["N", 0.0, 0.5, 0.0684], ["N", 0.1667, 0.8333, 0.0684], ["N", 0.0, 0.0, 0.0684], ["N", 0.1667, 0.3333, 0.0684], ["N", 0.3333, 0.6667, 0.0684], ["N", 0.3333, 0.1667, 0.0684], ["N", 0.5, 0.5, 0.0684], ["N", 0.6667, 0.8333, 0.0684], ["N", 0.5, 0.0, 0.0684], ["N", 0.6667, 0.3333, 0.0684], ["N", 0.8333, 0.6667, 0.0684], ["N", 0.8333, 0.1667, 0.0684], ["Ga", 0.0, 0.5, 0.1098], ["Ga", 0.1667, 0.8333, 0.1098], ["Ga", 0.0, 0.0, 0.1098], ["Ga", 0.1667, 0.3333, 0.1098], ["Ga", 0.3333, 0.6667, 0.1098], ["Ga", 0.3333, 0.1667, 0.1098], ["Ga", 0.5, 0.5, 0.1098], ["Ga", 0.6667, 0.8333, 0.1098], ["Ga", 0.5, 0.0, 0.1098], ["Ga", 0.6667, 0.3333, 0.1098], ["Ga", 0.8333, 0.6667, 0.1098], ["Ga", 0.8333, 0.1667, 0.1098], ["N", 0.1667, 0.6667, 0.1233], ["N", 0.3333, 1.0, 0.1233], ["N", 0.1667, 0.1667, 0.1233], ["N", 0.3333, 0.5, 0.1233], ["N", 0.5, 0.8333, 0.1233], ["N", 0.5, 0.3333, 0.1233], ["N", 0.6667, 0.6667, 0.1233], ["N", 0.8333, 1.0, 0.1233], ["N", 0.6667, 0.1667, 0.1233], ["N", 0.8333, 0.5, 0.1233], ["N", 0.0, 0.8333, 0.1233], ["N", 1.0, 0.3333, 0.1233], ["Ga", 0.1667, 0.6667, 0.1647], ["Ga", 0.3333, 1.0, 0.1647], ["Ga", 0.1667, 0.1667, 0.1647], ["Ga", 0.3333, 0.5, 0.1647], ["Ga", 0.5, 0.8333, 0.1647], ["Ga", 0.5, 0.3333, 0.1647], ["Ga", 0.6667, 0.6667, 0.1647], ["Ga", 0.8333, 1.0, 0.1647], ["Ga", 0.6667, 0.1667, 0.1647], ["Ga", 0.8333, 0.5, 0.1647], ["Ga", 0.0, 0.8333, 0.1647], ["Ga", 1.0, 0.3333, 0.1647], ["N", 0.0, 0.5, 0.1782], ["N", 0.1667, 0.8333, 0.1782], ["N", 0.0, 0.0, 0.1782], ["N", 0.1667, 0.3333, 0.1782], ["N", 0.3333, 0.6667, 0.1782], ["N", 0.3333, 0.1667, 0.1782], ["N", 0.5, 0.5, 0.1782], ["N", 0.6667, 0.8333, 0.1782], ["N", 0.5, 0.0, 0.1782], ["N", 0.6667, 0.3333, 0.1782], ["N", 0.8333, 0.6667, 0.1782], ["N", 0.8333, 0.1667, 0.1782], ["Ga", 0.0, 0.5, 0.2196], ["Ga", 0.1667, 0.8333, 0.2196], ["Ga", 0.0, 0.0, 0.2196], ["Ga", 0.1667, 0.3333, 0.2196], ["Ga", 0.3333, 0.6667, 0.2196], ["Ga", 0.3333, 0.1667, 0.2196], ["Ga", 0.5, 0.5, 0.2196], ["Ga", 0.6667, 0.8333, 0.2196], ["Ga", 0.5, 0.0, 0.2196], ["Ga", 0.6667, 0.3333, 0.2196], ["Ga", 0.8333, 0.6667, 0.2196], ["Ga", 0.8333, 0.1667, 0.2196], ["N", 0.1667, 0.6667, 0.2331], ["N", 0.3333, 1.0, 0.2331], ["N", 0.1667, 0.1667, 0.2331], ["N", 0.3333, 0.5, 0.2331], ["N", 0.5, 0.8333, 0.2331], ["N", 0.5, 0.3333, 0.2331], ["N", 0.6667, 0.6667, 0.2331], ["N", 0.8333, 1.0, 0.2331], ["N", 0.6667, 0.1667, 0.2331], ["N", 0.8333, 0.5, 0.2331], ["N", 0.0, 0.8333, 0.2331], ["N", 1.0, 0.3333, 0.2331], ["H", 0.3333, 1.0, 0.2546], ["H", 0.1667, 0.1667, 0.2546], ["H", 0.3333, 0.5, 0.2546], ["H", 0.5, 0.8333, 0.2546], ["H", 0.6667, 0.6667, 0.2546], ["H", 0.6667, 0.1667, 0.2546], ["H", 0.8333, 0.5, 0.2546], ["H", 0.0, 0.8333, 0.2546], ["H", 1.0, 0.3333, 0.2546], ["Zn", 0.695, 0.523, 0.9417], ["O", 0.0229, 0.6418, 0.8673], ["O", 0.1672, 0.3437, 0.9613], ["O", 0.4168, 0.8158, 0.7437], ["Zr", 0.385, 0.1658, 0.7094], ["Zn", 0.4425, 0.9198, 0.7086], ["O", 0.1617, 0.8675, 0.836], ["O", 0.8668, 0.361, 0.7313], ["Zn", 0.3294, 0.3447, 0.9392], ["O", 0.5198, 0.4989, 0.9598], ["Zn", 0.5281, 0.1707, 0.7666], ["O", 0.1066, 0.8136, 0.7709], ["Zn", 0.5155, 0.9083, 0.8761], ["O", 0.162, 0.5744, 0.8207], ["O", 0.3047, 0.4723, 0.7496], ["O", 0.1378, 0.1921, 0.9122], ["Zr", 0.8856, 0.4811, 0.7697], ["O", 0.4954, 0.3075, 0.6789], ["O", 0.8572, 0.013, 0.6769], ["O", 0.1918, 0.9432, 0.9053], ["Zn", 0.8245, 0.6268, 0.884], ["Zn", 0.7708, 0.6418, 0.829], ["Zn", 0.6668, 0.3863, 0.817], ["Zn", 0.7567, 0.8593, 0.8817], ["Zr", 0.0014, 0.0597, 0.7076], ["O", 0.694, 0.3252, 0.7815], ["Zr", 0.188, 0.4956, 0.786], ["O", 0.9259, 0.3174, 0.9074], ["O", 0.3297, 0.7184, 0.8652], ["O", 0.2729, 0.1211, 0.7911], ["O", 0.3522, 0.5136, 0.9185], ["O", 0.5037, 0.0248, 0.9599], ["O", 0.5087, 0.8792, 0.9154], ["O", 0.9013, 0.0471, 0.8578], ["O", 0.6852, 0.8537, 0.6332], ["Zn", 0.0504, 0.8379, 0.7326], ["O", 0.6761, 0.6741, 0.9057], ["O", 0.4534, 0.2577, 0.9069], ["Zn", 0.9855, 0.5013, 0.8945], ["O", 0.3458, 0.6791, 0.9626], ["Zn", 0.057, 0.6675, 0.8254], ["O", 0.4607, 0.0236, 0.7959], ["O", 0.5196, 0.0146, 0.6316], ["O", 0.9776, 0.3478, 0.7856], ["O", 0.4147, 0.6765, 0.7949], ["Zr", 0.9851, 0.1887, 0.8885], ["Zn", 0.2263, 0.768, 0.7505], ["O", 0.1381, 0.7506, 0.7114], ["O", 0.1038, 0.5674, 0.7558], ["Zr", 0.8393, 0.8362, 0.6563], ["Zr", 0.2633, 0.2481, 0.7613], ["Zn", 0.4209, 0.4078, 0.8242], ["O", 0.5011, 0.8424, 0.6789], ["O", 0.9074, 0.8909, 0.7333], ["O", 0.8276, 0.681, 0.6307], ["O", 0.4793, 0.2691, 0.8349], ["O", 0.0943, 0.4673, 0.6887], ["Zn", 0.538, 0.1787, 0.6532], ["O", 0.2086, 0.119, 0.8515], ["Zr", 0.9827, 0.5485, 0.7069], ["Zr", 0.3476, 0.3461, 0.6571], ["O", 0.5113, 0.4997, 0.6335], ["Zn", 0.7486, 0.6672, 0.7205], ["O", 0.8339, 0.1613, 0.9603], ["O", 0.0181, 0.9774, 0.6304], ["O", 0.2094, 0.168, 0.6821], ["Zn", 0.459, 0.7096, 0.835], ["O", 0.8564, 0.7793, 0.8575], ["Zn", 0.1937, 0.5249, 0.9401], ["Zn", 0.5009, 0.6632, 0.9434], ["Zn", 0.5046, 0.671, 0.6663], ["O", 0.4109, 0.5258, 0.8529], ["Zn", 0.0281, 0.9435, 0.8472], ["O", 0.6894, 0.676, 0.6815], ["O", 0.7109, 0.1834, 0.6724], ["O", 0.3472, 0.0037, 0.6813], ["Zn", 0.3509, 0.8385, 0.9417], ["Zn", 0.7568, 0.9139, 0.751], ["O", 0.1956, 0.346, 0.6321], ["Zn", 0.5944, 0.6774, 0.7851], ["Zn", 0.9357, 0.2437, 0.7522], ["O", 0.6278, 0.8614, 0.8516], ["O", 0.0134, 0.8955, 0.6828], ["O", 0.3615, 0.4925, 0.6847], ["O", 0.1976, 0.0729, 0.7326], ["Zn", 0.22, 0.5182, 0.8566], ["O", 0.1783, 0.8345, 0.9614], ["O", 0.2001, 0.8463, 0.6321], ["Zr", 0.3499, 0.0581, 0.8272], ["Zn", 0.4973, 0.186, 0.9424], ["Zn", 0.44, 0.6554, 0.7383], ["O", 0.6284, 0.7073, 0.7442], ["O", 0.9966, 0.4598, 0.6307], ["Zn", 0.3668, 0.8419, 0.649], ["Zn", 0.5612, 0.3327, 0.8749], ["Zn", 0.7279, 0.1871, 0.7129], ["O", 0.0969, 0.3251, 0.8579], ["O", 0.8422, 0.5115, 0.6782], ["Zn", 0.6757, 0.998, 0.6602], ["O", 0.8833, 0.5841, 0.8054], ["O", 0.8509, 0.6932, 0.9606], ["Zn", 0.263, 0.1355, 0.891], ["Zn", 0.1689, 0.9928, 0.9438], ["O", 0.0067, 0.995, 0.9615], ["O", 0.3255, 0.1737, 0.9596], ["Zn", 0.4963, 0.8796, 0.7843], ["O", 0.8499, 0.5384, 0.9168], ["Zr", 0.2144, 0.8065, 0.8789], ["O", 0.6721, 0.3473, 0.6312], ["O", 0.8628, 0.599, 0.7378], ["Zn", 0.0139, 0.6665, 0.9432], ["O", 0.9886, 0.0179, 0.8086], ["O", 0.4439, 0.295, 0.745], ["O", 0.0108, 0.4986, 0.9612], ["O", 0.6611, 0.829, 0.9613], ["O", 0.718, 0.4696, 0.8564], ["Zn", 0.0852, 0.9466, 0.7888], ["Zn", 0.691, 0.5153, 0.655], ["O", 0.6039, 0.5408, 0.8067], ["Zn", 0.8362, 0.3618, 0.6538], ["O", 0.4073, 0.994, 0.8627], ["Zn", 0.7929, 0.9652, 0.8233], ["Zn", 0.2067, 0.4263, 0.7128], ["O", 0.3367, 0.6612, 0.6341], ["Zn", 0.0116, 0.1641, 0.9477], ["Zr", 0.18, 0.9892, 0.6557], ["O", 0.0988, 0.24, 0.7336], ["O", 0.5285, 0.1105, 0.7268], ["Zn", 0.167, 0.4976, 0.6501], ["Zn", 0.828, 0.8456, 0.9418], ["Zn", 0.1142, 0.2049, 0.8285], ["Zn", 0.8451, 0.3369, 0.9438], ["O", 0.6849, 0.8955, 0.7891], ["O", 0.8348, 0.9948, 0.9144], ["O", 0.3289, 0.1655, 0.6317], ["O", 0.1649, 0.6683, 0.9152], ["O", 0.8173, 0.0824, 0.73], ["O", 0.6767, 0.3383, 0.9589], ["Zn", 0.6696, 0.9936, 0.9396], ["O", 0.246, 0.3466, 0.8003], ["Zn", 0.491, 0.5748, 0.8893]]}, "structure_after_r2scan": {"lattice_angstrom": [[9.567, 5.524, 0.0], [-9.567, 5.524, 0.0], [0.0, 0.0, 47.317]], "sites_fractional": [["Ga", 0.9964, 0.4953, 0.5937], ["Ga", 0.1674, 0.8297, 0.5933], ["Ga", 0.0027, 0.9966, 0.5924], ["Ga", 0.1689, 0.3314, 0.5936], ["Ga", 0.3306, 0.6612, 0.5947], ["Ga", 0.3327, 0.1643, 0.5928], ["Ga", 0.5013, 0.499, 0.5943], ["Ga", 0.6634, 0.8316, 0.594], ["Ga", 0.4996, 0.9991, 0.5933], ["Ga", 0.6661, 0.3355, 0.593], ["Ga", 0.8329, 0.6664, 0.5928], ["Ga", 0.8354, 0.1664, 0.5858], ["N", 0.1646, 0.6619, 0.5801], ["N", 0.3338, 0.9987, 0.5793], ["N", 0.1663, 0.1649, 0.5793], ["N", 0.3348, 0.4987, 0.5799], ["N", 0.4974, 0.8308, 0.5802], ["N", 0.4984, 0.3317, 0.5794], ["N", 0.6648, 0.6666, 0.5797], ["N", 0.834, 0.9974, 0.5796], ["N", 0.6675, 0.167, 0.5794], ["N", 0.8333, 0.4997, 0.5794], ["N", 0.0016, 0.83, 0.5789], ["N", 0.0036, 0.3318, 0.5787], ["Ga", 0.1668, 0.6664, 0.5388], ["Ga", 0.333, 0.9998, 0.5383], ["Ga", 0.1669, 0.1669, 0.5383], ["Ga", 0.3343, 0.5005, 0.5388], ["Ga", 0.4992, 0.8323, 0.5388], ["Ga", 0.4994, 0.3336, 0.5384], ["Ga", 0.6659, 0.6661, 0.5386], ["Ga", 0.8333, 0.9976, 0.5376], ["Ga", 0.6648, 0.1668, 0.5376], ["Ga", 0.8337, 0.5005, 0.5384], ["Ga", 0.0005, 0.8322, 0.5381], ["Ga", 0.0027, 0.3353, 0.5374], ["N", 0.0, 0.5, 0.5246], ["N", 0.1667, 0.8333, 0.5246], ["N", 0.0, 0.0, 0.5246], ["N", 0.1667, 0.3333, 0.5246], ["N", 0.3333, 0.6667, 0.5246], ["N", 0.3333, 0.1667, 0.5246], ["N", 0.5, 0.5, 0.5246], ["N", 0.6667, 0.8333, 0.5246], ["N", 0.5, 0.0, 0.5246], ["N", 0.6667, 0.3333, 0.5246], ["N", 0.8333, 0.6667, 0.5246], ["N", 0.8333, 0.1667, 0.5246], ["Ga", 0.0, 0.5, 0.4832], ["Ga", 0.1667, 0.8333, 0.4832], ["Ga", 0.0, 0.0, 0.4832], ["Ga", 0.1667, 0.3333, 0.4832], ["Ga", 0.3333, 0.6667, 0.4832], ["Ga", 0.3333, 0.1667, 0.4832], ["Ga", 0.5, 0.5, 0.4832], ["Ga", 0.6667, 0.8333, 0.4832], ["Ga", 0.5, 0.0, 0.4832], ["Ga", 0.6667, 0.3333, 0.4832], ["Ga", 0.8333, 0.6667, 0.4832], ["Ga", 0.8333, 0.1667, 0.4832], ["N", 0.1667, 0.6667, 0.4697], ["N", 0.3333, 1.0, 0.4697], ["N", 0.1667, 0.1667, 0.4697], ["N", 0.3333, 0.5, 0.4697], ["N", 0.5, 0.8333, 0.4697], ["N", 0.5, 0.3333, 0.4697], ["N", 0.6667, 0.6667, 0.4697], ["N", 0.8333, 1.0, 0.4697], ["N", 0.6667, 0.1667, 0.4697], ["N", 0.8333, 0.5, 0.4697], ["N", 0.0, 0.8333, 0.4697], ["N", 1.0, 0.3333, 0.4697], ["Ga", 0.1667, 0.6667, 0.4283], ["Ga", 0.3333, 1.0, 0.4283], ["Ga", 0.1667, 0.1667, 0.4283], ["Ga", 0.3333, 0.5, 0.4283], ["Ga", 0.5, 0.8333, 0.4283], ["Ga", 0.5, 0.3333, 0.4283], ["Ga", 0.6667, 0.6667, 0.4283], ["Ga", 0.8333, 1.0, 0.4283], ["Ga", 0.6667, 0.1667, 0.4283], ["Ga", 0.8333, 0.5, 0.4283], ["Ga", 0.0, 0.8333, 0.4283], ["Ga", 1.0, 0.3333, 0.4283], ["N", 0.0, 0.5, 0.4148], ["N", 0.1667, 0.8333, 0.4148], ["N", 0.0, 0.0, 0.4148], ["N", 0.1667, 0.3333, 0.4148], ["N", 0.3333, 0.6667, 0.4148], ["N", 0.3333, 0.1667, 0.4148], ["N", 0.5, 0.5, 0.4148], ["N", 0.6667, 0.8333, 0.4148], ["N", 0.5, 0.0, 0.4148], ["N", 0.6667, 0.3333, 0.4148], ["N", 0.8333, 0.6667, 0.4148], ["N", 0.8333, 0.1667, 0.4148], ["Ga", 0.0, 0.5, 0.3734], ["Ga", 0.1667, 0.8333, 0.3734], ["Ga", 0.0, 0.0, 0.3734], ["Ga", 0.1667, 0.3333, 0.3734], ["Ga", 0.3333, 0.6667, 0.3734], ["Ga", 0.3333, 0.1667, 0.3734], ["Ga", 0.5, 0.5, 0.3734], ["Ga", 0.6667, 0.8333, 0.3734], ["Ga", 0.5, 0.0, 0.3734], ["Ga", 0.6667, 0.3333, 0.3734], ["Ga", 0.8333, 0.6667, 0.3734], ["Ga", 0.8333, 0.1667, 0.3734], ["N", 0.1667, 0.6667, 0.3599], ["N", 0.3333, 1.0, 0.3599], ["N", 0.1667, 0.1667, 0.3599], ["N", 0.3333, 0.5, 0.3599], ["N", 0.5, 0.8333, 0.3599], ["N", 0.5, 0.3333, 0.3599], ["N", 0.6667, 0.6667, 0.3599], ["N", 0.8333, 1.0, 0.3599], ["N", 0.6667, 0.1667, 0.3599], ["N", 0.8333, 0.5, 0.3599], ["N", 0.0, 0.8333, 0.3599], ["N", 1.0, 0.3333, 0.3599], ["H", 0.3333, 1.0, 0.3383], ["H", 0.1667, 0.1667, 0.3383], ["H", 0.3333, 0.5, 0.3383], ["H", 0.5, 0.8333, 0.3383], ["H", 0.6667, 0.6667, 0.3383], ["H", 0.6667, 0.1667, 0.3383], ["H", 0.8333, 0.5, 0.3383], ["H", 0.0, 0.8333, 0.3383], ["H", 1.0, 0.3333, 0.3383], ["Ga", 0.9998, 0.5, 0.9995], ["Ga", 0.1664, 0.8335, 0.0009], ["Ga", 0.9992, 0.9999, 0.0016], ["Ga", 0.1665, 0.338, 0.0009], ["Ga", 0.3338, 0.6698, 0.001], ["Ga", 0.3281, 0.1679, 1.0], ["Ga", 0.5009, 0.501, 0.9995], ["Ga", 0.6623, 0.8329, 0.0007], ["Ga", 0.498, 0.0052, 0.9988], ["Ga", 0.6649, 0.3342, 0.9995], ["Ga", 0.8352, 0.6732, 0.9997], ["Ga", 0.8308, 0.166, 0.9999], ["N", 0.1645, 0.6655, 0.0139], ["N", 0.3322, 0.0031, 0.0135], ["N", 0.1643, 0.1693, 0.014], ["N", 0.3358, 0.5028, 0.0137], ["N", 0.4992, 0.8395, 0.0137], ["N", 0.4983, 0.333, 0.0131], ["N", 0.6662, 0.6676, 0.0136], ["N", 0.8312, 0.0, 0.0136], ["N", 0.6662, 0.169, 0.0131], ["N", 0.8325, 0.5027, 0.0124], ["N", 0.0006, 0.8349, 0.0144], ["N", 0.9969, 0.3333, 0.0137], ["Ga", 0.1662, 0.6663, 0.0549], ["Ga", 0.3336, 0.0006, 0.0546], ["Ga", 0.1667, 0.1672, 0.055], ["Ga", 0.334, 0.5004, 0.0548], ["Ga", 0.5, 0.8347, 0.0547], ["Ga", 0.4998, 0.3333, 0.0545], ["Ga", 0.6666, 0.6666, 0.0547], ["Ga", 0.833, 0.0001, 0.0548], ["Ga", 0.6664, 0.1668, 0.0545], ["Ga", 0.8334, 0.5005, 0.0542], ["Ga", 0.0, 0.8332, 0.0552], ["Ga", 0.9995, 0.3334, 0.0548], ["N", 0.0, 0.5, 0.0684], ["N", 0.1667, 0.8333, 0.0684], ["N", 0.0, 0.0, 0.0684], ["N", 0.1667, 0.3333, 0.0684], ["N", 0.3333, 0.6667, 0.0684], ["N", 0.3333, 0.1667, 0.0684], ["N", 0.5, 0.5, 0.0684], ["N", 0.6667, 0.8333, 0.0684], ["N", 0.5, 0.0, 0.0684], ["N", 0.6667, 0.3333, 0.0684], ["N", 0.8333, 0.6667, 0.0684], ["N", 0.8333, 0.1667, 0.0684], ["Ga", 0.0, 0.5, 0.1098], ["Ga", 0.1667, 0.8333, 0.1098], ["Ga", 0.0, 0.0, 0.1098], ["Ga", 0.1667, 0.3333, 0.1098], ["Ga", 0.3333, 0.6667, 0.1098], ["Ga", 0.3333, 0.1667, 0.1098], ["Ga", 0.5, 0.5, 0.1098], ["Ga", 0.6667, 0.8333, 0.1098], ["Ga", 0.5, 0.0, 0.1098], ["Ga", 0.6667, 0.3333, 0.1098], ["Ga", 0.8333, 0.6667, 0.1098], ["Ga", 0.8333, 0.1667, 0.1098], ["N", 0.1667, 0.6667, 0.1233], ["N", 0.3333, 1.0, 0.1233], ["N", 0.1667, 0.1667, 0.1233], ["N", 0.3333, 0.5, 0.1233], ["N", 0.5, 0.8333, 0.1233], ["N", 0.5, 0.3333, 0.1233], ["N", 0.6667, 0.6667, 0.1233], ["N", 0.8333, 1.0, 0.1233], ["N", 0.6667, 0.1667, 0.1233], ["N", 0.8333, 0.5, 0.1233], ["N", 0.0, 0.8333, 0.1233], ["N", 1.0, 0.3333, 0.1233], ["Ga", 0.1667, 0.6667, 0.1647], ["Ga", 0.3333, 1.0, 0.1647], ["Ga", 0.1667, 0.1667, 0.1647], ["Ga", 0.3333, 0.5, 0.1647], ["Ga", 0.5, 0.8333, 0.1647], ["Ga", 0.5, 0.3333, 0.1647], ["Ga", 0.6667, 0.6667, 0.1647], ["Ga", 0.8333, 1.0, 0.1647], ["Ga", 0.6667, 0.1667, 0.1647], ["Ga", 0.8333, 0.5, 0.1647], ["Ga", 0.0, 0.8333, 0.1647], ["Ga", 1.0, 0.3333, 0.1647], ["N", 0.0, 0.5, 0.1782], ["N", 0.1667, 0.8333, 0.1782], ["N", 0.0, 0.0, 0.1782], ["N", 0.1667, 0.3333, 0.1782], ["N", 0.3333, 0.6667, 0.1782], ["N", 0.3333, 0.1667, 0.1782], ["N", 0.5, 0.5, 0.1782], ["N", 0.6667, 0.8333, 0.1782], ["N", 0.5, 0.0, 0.1782], ["N", 0.6667, 0.3333, 0.1782], ["N", 0.8333, 0.6667, 0.1782], ["N", 0.8333, 0.1667, 0.1782], ["Ga", 0.0, 0.5, 0.2196], ["Ga", 0.1667, 0.8333, 0.2196], ["Ga", 0.0, 0.0, 0.2196], ["Ga", 0.1667, 0.3333, 0.2196], ["Ga", 0.3333, 0.6667, 0.2196], ["Ga", 0.3333, 0.1667, 0.2196], ["Ga", 0.5, 0.5, 0.2196], ["Ga", 0.6667, 0.8333, 0.2196], ["Ga", 0.5, 0.0, 0.2196], ["Ga", 0.6667, 0.3333, 0.2196], ["Ga", 0.8333, 0.6667, 0.2196], ["Ga", 0.8333, 0.1667, 0.2196], ["N", 0.1667, 0.6667, 0.2331], ["N", 0.3333, 1.0, 0.2331], ["N", 0.1667, 0.1667, 0.2331], ["N", 0.3333, 0.5, 0.2331], ["N", 0.5, 0.8333, 0.2331], ["N", 0.5, 0.3333, 0.2331], ["N", 0.6667, 0.6667, 0.2331], ["N", 0.8333, 1.0, 0.2331], ["N", 0.6667, 0.1667, 0.2331], ["N", 0.8333, 0.5, 0.2331], ["N", 0.0, 0.8333, 0.2331], ["N", 1.0, 0.3333, 0.2331], ["H", 0.3333, 1.0, 0.2546], ["H", 0.1667, 0.1667, 0.2546], ["H", 0.3333, 0.5, 0.2546], ["H", 0.5, 0.8333, 0.2546], ["H", 0.6667, 0.6667, 0.2546], ["H", 0.6667, 0.1667, 0.2546], ["H", 0.8333, 0.5, 0.2546], ["H", 0.0, 0.8333, 0.2546], ["H", 1.0, 0.3333, 0.2546], ["Zn", 0.681, 0.5181, 0.9438], ["O", 0.9958, 0.62, 0.8671], ["O", 0.1626, 0.3436, 0.962], ["O", 0.3884, 0.8013, 0.7444], ["Zr", 0.3672, 0.1568, 0.71], ["Zn", 0.4124, 0.9032, 0.7092], ["O", 0.1246, 0.8528, 0.8358], ["O", 0.8428, 0.3428, 0.7316], ["Zn", 0.3234, 0.3456, 0.9398], ["O", 0.509, 0.4986, 0.96], ["Zn", 0.5007, 0.1519, 0.7675], ["O", 0.074, 0.7936, 0.7714], ["Zn", 0.4806, 0.8906, 0.8763], ["O", 0.1342, 0.5611, 0.8198], ["O", 0.279, 0.4532, 0.7504], ["O", 0.1026, 0.1908, 0.911], ["Zr", 0.8554, 0.4599, 0.7702], ["O", 0.4808, 0.2958, 0.6796], ["O", 0.8429, 0.0068, 0.6764], ["O", 0.152, 0.9321, 0.9048], ["Zn", 0.7747, 0.6195, 0.8862], ["Zn", 0.7468, 0.624, 0.8296], ["Zn", 0.6375, 0.3665, 0.8181], ["Zn", 0.7163, 0.8463, 0.8817], ["Zr", 0.9785, 0.0465, 0.7078], ["O", 0.6664, 0.3041, 0.7827], ["Zr", 0.1584, 0.4757, 0.786], ["O", 0.8516, 0.2855, 0.9033], ["O", 0.2956, 0.7015, 0.8654], ["O", 0.2368, 0.0995, 0.7919], ["O", 0.3302, 0.5054, 0.9189], ["O", 0.496, 0.0221, 0.9594], ["O", 0.5002, 0.868, 0.9153], ["O", 0.8643, 0.0325, 0.8577], ["O", 0.6815, 0.8563, 0.6326], ["Zn", 0.0366, 0.8354, 0.7323], ["O", 0.6313, 0.6604, 0.9045], ["O", 0.4189, 0.2465, 0.9081], ["Zn", 0.8676, 0.442, 0.8834], ["O", 0.3395, 0.6776, 0.9626], ["Zn", 0.0315, 0.6554, 0.8248], ["O", 0.4279, 0.006, 0.7973], ["O", 0.5071, 0.0069, 0.632], ["O", 0.9482, 0.3283, 0.7864], ["O", 0.3844, 0.6582, 0.7941], ["Zr", 0.9415, 0.1735, 0.8883], ["Zn", 0.1973, 0.7494, 0.7521], ["O", 0.1151, 0.7365, 0.7127], ["O", 0.0756, 0.5476, 0.7556], ["Zr", 0.8264, 0.8295, 0.656], ["Zr", 0.2343, 0.2284, 0.7618], ["Zn", 0.3869, 0.3882, 0.824], ["O", 0.4851, 0.8347, 0.6798], ["O", 0.8827, 0.8747, 0.7329], ["O", 0.8175, 0.6748, 0.631], ["O", 0.4491, 0.2535, 0.8358], ["O", 0.0782, 0.4586, 0.6891], ["Zn", 0.5257, 0.1722, 0.6535], ["O", 0.1751, 0.1051, 0.8519], ["Zr", 0.9619, 0.5339, 0.7081], ["Zr", 0.3371, 0.3397, 0.6573], ["O", 0.5015, 0.485, 0.6335], ["Zn", 0.7302, 0.6564, 0.7219], ["O", 0.8282, 0.1608, 0.96], ["O", 0.0065, 0.9719, 0.6306], ["O", 0.1973, 0.1615, 0.6824], ["Zn", 0.4194, 0.6922, 0.8346], ["O", 0.8198, 0.7627, 0.8578], ["Zn", 0.1843, 0.5267, 0.9398], ["Zn", 0.4942, 0.6659, 0.9409], ["Zn", 0.495, 0.6662, 0.6753], ["O", 0.3684, 0.5051, 0.8515], ["Zn", 0.9936, 0.9281, 0.848], ["O", 0.6762, 0.6713, 0.6823], ["O", 0.6954, 0.1738, 0.6727], ["O", 0.3276, 0.9915, 0.6824], ["Zn", 0.3402, 0.834, 0.9411], ["Zn", 0.7293, 0.896, 0.751], ["O", 0.1856, 0.3393, 0.6324], ["Zn", 0.569, 0.6621, 0.7866], ["Zn", 0.9084, 0.2245, 0.7528], ["O", 0.5902, 0.8437, 0.8507], ["O", 0.9983, 0.8882, 0.6829], ["O", 0.3469, 0.4809, 0.686], ["O", 0.1739, 0.0568, 0.7325], ["Zn", 0.1798, 0.5014, 0.8569], ["O", 0.1666, 0.8321, 0.9621], ["O", 0.1887, 0.8421, 0.6323], ["Zr", 0.3146, 0.0404, 0.8282], ["Zn", 0.4812, 0.1812, 0.9427], ["Zn", 0.4124, 0.6403, 0.7418], ["O", 0.6023, 0.6892, 0.7452], ["O", 0.9834, 0.4495, 0.6307], ["Zn", 0.3538, 0.8324, 0.6488], ["Zn", 0.524, 0.3081, 0.8754], ["Zn", 0.7034, 0.1698, 0.7132], ["O", 0.0551, 0.3077, 0.8574], ["O", 0.8262, 0.5012, 0.6785], ["Zn", 0.6608, 0.9903, 0.6599], ["O", 0.8526, 0.563, 0.8061], ["O", 0.8435, 0.6926, 0.9602], ["Zn", 0.2234, 0.1257, 0.8917], ["Zn", 0.1567, 0.986, 0.9443], ["O", 0.9994, 0.9979, 0.9621], ["O", 0.3127, 0.1691, 0.9604], ["Zn", 0.4668, 0.8651, 0.7849], ["O", 0.8225, 0.535, 0.9162], ["Zr", 0.1781, 0.7871, 0.8805], ["O", 0.6624, 0.3389, 0.6314], ["O", 0.8342, 0.5762, 0.7386], ["Zn", 0.0016, 0.6615, 0.941], ["O", 0.9529, 0.9973, 0.809], ["O", 0.4177, 0.2758, 0.7467], ["O", 0.9986, 0.4935, 0.9598], ["O", 0.6539, 0.8271, 0.9617], ["O", 0.6987, 0.4403, 0.8597], ["Zn", 0.0494, 0.9238, 0.7898], ["Zn", 0.6798, 0.5077, 0.6549], ["O", 0.5758, 0.5237, 0.8087], ["Zn", 0.8239, 0.3528, 0.6543], ["O", 0.3709, 0.9758, 0.864], ["Zn", 0.7581, 0.9484, 0.8232], ["Zn", 0.1864, 0.4118, 0.7132], ["O", 0.3188, 0.6533, 0.6338], ["Zn", 0.0072, 0.168, 0.948], ["Zr", 0.167, 0.9832, 0.6561], ["O", 0.0738, 0.2246, 0.7339], ["O", 0.5056, 0.0962, 0.7276], ["Zn", 0.1539, 0.4906, 0.6507], ["Zn", 0.8241, 0.8504, 0.943], ["Zn", 0.078, 0.1877, 0.8287], ["Zn", 0.8287, 0.3303, 0.9434], ["O", 0.6533, 0.8783, 0.789], ["O", 0.8128, 0.9785, 0.914], ["O", 0.3193, 0.1586, 0.6321], ["O", 0.1687, 0.6881, 0.9174], ["O", 0.7929, 0.0642, 0.7299], ["O", 0.6625, 0.3333, 0.9594], ["Zn", 0.6585, 0.9891, 0.9394], ["O", 0.2124, 0.3249, 0.8004], ["Zn", 0.4497, 0.556, 0.8872]]}, "definitions": "The barrier for holes is the channel's valence edge less the insulator's, and that for electrons is the insulator's conduction edge less the channel's. By our own rule, the glass's valence edge passes over one filled level for every 20 anions, which in oxides usually puts it 0.2 to 0.7 eV under the highest, and with nitrogen can put it further. Its conduction edge passes over up to as many empty levels that are spread over fewer than ten atoms.", "run_times": ["r²SCAN and HSE06 on the channel's crystal (4 atoms): 11 s on 16 vCPUs (Intel Xeon).", "melt, quench and vibrations of the glass with PET-MAD, 6 runs (132 atoms): 3,112 to 4,442 s each on 4 vCPUs (AMD EPYC).", "r²SCAN relaxation of the glass in the DFT code, 6 runs (132 atoms): 168 to 598 s each on 16 vCPUs (AMD EPYC).", "levels of the glass in the DFT code, once with HSE06 and twice with dielectric-dependent PBE0, 6 runs (132 atoms): 470 to 1,193 s each on 16 vCPUs (AMD EPYC, Intel Xeon).", "melt and quench of the insulator on the channel with PET-MAD, 10 runs (309 atoms): 808 to 10,649 s each on 16 vCPUs (AMD EPYC, Intel Xeon).", "r²SCAN relaxation of the stack in the DFT code, 10 runs (399 atoms): 396 to 1,175 s each on 16 vCPUs (AMD EPYC, Intel Xeon)."]}